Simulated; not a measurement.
{"formula": "CsErZnTe3", "space_group": "Cmcm", "property": "phonon spectrum", "method": {"name": "harmonic phonons by finite displacements in r²SCAN+rVV10", "program": "Our DFT code for the forces and phonopy 4.13 for the interpolation, with our own scripts for the force constants and sums", "known_error": "In our tests of r²SCAN on insulators without moments, the highest optical frequency at Γ, without any longitudinal shift, was typically 1.3% from the measured one (91 crystals) and the entropy at 298 K 1.2% (62), with nine in ten within about 6 and 4%, but one soft polar mode was 30% too low."}, "notes": ["The force constants are from frozen waves at 6 distinct wavevectors, on a superlattice that is at least 8 Å across.", "The LO–TO splitting is from Born charges and ε∞ found by perturbation theory in our DFT code with r²SCAN.", "The optical frequencies at Γ are without the shift of the longitudinal modes.", "On a superlattice under 10 Å across the displacements may be off by 5% or more, since it has few of the long waves on which they rest.", "The sums over the modes are given whether or not the crystal survives to each temperature, and leave out anharmonicity and thermal expansion.", "The sums also lack the part of the 4f electrons that are held in the core.", "An instability between the calculated wavevectors could be missed, as could a weak one to a uniform strain.", "The Debye temperature is that of a Debye spectrum with the same mean frequency, and can lie far from the usual one, which rests on the sound waves.", "The dispersion's lines are in the reciprocal axes of the conventional cell, and run from Γ up to the wave that doubles the primitive cell. A point with * is interpolated, which is least sure for the lowest branches, and can make a real mode imaginary. At ζ = 0 the longitudinal modes have their shift for that direction. On a superlattice under 10 Å across, a low mode with * can be off by half or more, as one was in our test of HfVGe.", "Wavevectors q are in the reciprocal axes of the conventional cell. After ≡ comes the shortest equivalent one.", "Our tests of these vibrations against measurement had no crystal with a partly filled 4f shell in the core.", "The values leave out spin–orbit coupling.", "The remaining notes are on the crystal's structure and ground state.", "Er is calculated as trivalent, with its 4f electrons held in the core, so their moment and levels are left out. Its PAW file is pslibrary's, regenerated with an added f projector that was set by agreement with VASP.", "The gap in r²SCAN+rVV10 is typically 20 to 30% too narrow, by our tests.", "With spin–orbit coupling a gap in r²SCAN+rVV10 is usually too narrow, so it needn't be nearer the real one than the gap without.", "The ground state's values with spin–orbit coupling are our DFT code's without it, plus the changes that VASP finds in r²SCAN, since our DFT code can't add it with our PAW files that hold 4f electrons in the core."], "caution": "The crystal's structure or ground state is in some doubt; see the notes after the results.", "structure": {"cell": {"a": 4.353, "b": 16.746, "c": 11.537}, "sites": [["Cs", "4c", 0, 0.2552, 0.25], ["Er", "4a", 0, 0, 0], ["Zn", "4c", 0, 0.5402, 0.25], ["Te", "4c", 0, 0.942, 0.25], ["Te", "8f", 0, 0.3779, 0.5555]], "relaxed_in": "r²SCAN+rVV10", "starting_structure": "a measured one from the Crystallography Open Database"}, "values": {"has_imaginary_modes": false, "highest_frequency_cm-1": 199, "optical_frequencies_at_gamma_cm-1": [29, 39, 42, 45, 49, 54, 59, 60, 61, 64, 64, 66, 68, 70, 93, 95, 98, 106, 106, 109, 117, 123, 125, 128, 128, 130, 137, 137, 142, 164, 184, 190, 191], "highest_longitudinal_frequency_at_gamma_cm-1": 199, "frequencies_at_zone_boundary_cm-1": {"q = (1, 0, 0) ≡ (0, 1, 0)": [16, 23, 27, 33, 39, 40, 44, 45, 47, 49, 56, 60, 63, 66, 69, 72, 76, 93, 96, 100, 106, 106, 109, 117, 124, 126, 128, 130, 130, 136, 137, 143, 164, 187, 190, 194], "q = (0, 0, 1/2)": [18, 18, 24, 24, 40, 40, 50, 50, 56, 56, 60, 60, 63, 63, 67, 67, 81, 81, 94, 94, 106, 106, 113, 113, 126, 126, 129, 129, 135, 135, 151, 151, 173, 173, 196, 196], "q = (1, 0, 1/2) ≡ (0, 1, 1/2)": [25, 25, 32, 32, 41, 41, 46, 46, 53, 53, 57, 57, 60, 60, 72, 72, 82, 82, 94, 94, 106, 106, 113, 113, 127, 127, 129, 129, 136, 136, 146, 146, 174, 174, 195, 195], "q = (1/2, 1/2, 0)": [38, 41, 42, 47, 51, 53, 54, 56, 58, 60, 63, 66, 68, 79, 80, 83, 87, 90, 97, 104, 107, 119, 120, 120, 122, 124, 126, 132, 133, 134, 143, 151, 158, 161, 184, 192], "q = (1/2, 1/2, 1/2)": [40, 40, 47, 47, 55, 55, 57, 57, 59, 59, 66, 66, 70, 70, 80, 80, 86, 86, 100, 100, 113, 113, 121, 121, 122, 122, 129, 129, 134, 134, 153, 153, 156, 156, 188, 188]}, "dispersion_cm-1": {"(ζ, 0, 0)": {"ζ = 0": [0, 0, 0, 29, 39, 42, 45, 49, 54, 59, 60, 61, 64, 64, 66, 68, 70, 93, 95, 98, 106, 109, 117, 121, 123, 125, 128, 128, 137, 137, 142, 158, 164, 184, 190, 191], "ζ = 1/2*": [39, 41, 43, 47, 49, 53, 55, 55, 57, 60, 64, 66, 67, 80, 80, 84, 86, 90, 97, 104, 107, 119, 120, 120, 122, 124, 126, 132, 133, 134, 143, 151, 158, 161, 184, 192], "ζ = 1": [16, 23, 27, 33, 39, 40, 44, 45, 47, 49, 56, 60, 63, 66, 69, 72, 76, 93, 96, 100, 106, 106, 109, 117, 124, 126, 128, 130, 130, 136, 137, 143, 164, 187, 190, 194]}, "(0, ζ, 0)": {"ζ = 0": [0, 0, 0, 29, 39, 42, 45, 49, 54, 59, 60, 61, 64, 64, 66, 68, 81, 93, 95, 98, 106, 106, 109, 117, 124, 125, 128, 128, 130, 137, 137, 146, 164, 190, 190, 191], "ζ = 1/2*": [11, 15, 21, 29, 39, 43, 43, 44, 51, 55, 58, 60, 62, 66, 68, 73, 77, 93, 96, 99, 106, 106, 109, 117, 124, 125, 128, 129, 130, 136, 137, 145, 164, 188, 190, 193], "ζ = 1": [16, 23, 27, 33, 39, 40, 44, 45, 47, 49, 56, 60, 63, 66, 69, 72, 76, 93, 96, 100, 106, 106, 109, 117, 124, 126, 128, 130, 130, 136, 137, 143, 164, 187, 190, 194]}, "(0, 0, ζ)": {"ζ = 0": [0, 0, 0, 30, 39, 42, 45, 49, 54, 59, 60, 61, 64, 64, 66, 70, 74, 93, 95, 98, 106, 106, 109, 117, 123, 128, 128, 130, 133, 137, 142, 158, 164, 184, 190, 199], "ζ = 1/4*": [9, 13, 22, 28, 33, 46, 47, 48, 53, 60, 61, 61, 61, 65, 66, 69, 76, 91, 93, 95, 106, 106, 111, 116, 124, 128, 128, 130, 134, 136, 145, 156, 166, 180, 193, 198], "ζ = 1/2": [18, 18, 24, 24, 40, 40, 50, 50, 56, 56, 60, 60, 63, 63, 67, 67, 81, 81, 94, 94, 106, 106, 113, 113, 126, 126, 129, 129, 135, 135, 151, 151, 173, 173, 196, 196]}}, "density_of_states": {"bin_width_cm-1": 10, "percent_of_modes": [0, 1, 2, 5, 8, 12, 10, 6, 5, 4, 7, 4, 12, 7, 3, 3, 3, 1, 3, 3]}, "mean_frequency_cm-1": 96, "mean_frequency_by_element_cm-1": {"Cs": 55, "Er": 91, "Zn": 129, "Te": 101}, "debye_temperature_of_the_mean_frequency_K": 185, "widest_gap_cm-1": 0, "zero_point_energy_meV_per_atom": 17.9, "vibrational_free_energy_meV_per_atom": {"50 K": 16, "100 K": 8, "200 K": -24, "298 K": -68, "600 K": -246, "1000 K": -543}, "vibrational_entropy_J_per_K_mol_atoms": {"50 K": 9.8, "100 K": 22.1, "200 K": 37.8, "298 K": 47.5, "600 K": 64.7, "1000 K": 77.4}, "isochoric_heat_capacity_J_per_K_mol_atoms": {"50 K": 14.1, "100 K": 20.9, "200 K": 23.8, "298 K": 24.4, "600 K": 24.8, "1000 K": 24.9}, "isochoric_specific_heat_at_298_K_J_per_g_K": 0.196, "mean_on_site_force_constant_N_per_m": {"Cs": 26, "Er": 98, "Zn": 75, "Te": 88}, "rms_displacement_along_one_axis_at_298_K_Å": {"Cs": 0.156, "Er": 0.113, "Zn": 0.131, "Te": 0.114}, "rms_displacement_along_one_axis_at_0_K_Å": {"Cs": 0.05, "Er": 0.038, "Zn": 0.051, "Te": 0.041}, "rms_displacement_by_axis_at_298_K_Å": {"Cs": {"a": 0.144, "b": 0.141, "c": 0.181}, "Er": {"a": 0.101, "b": 0.131, "c": 0.104}, "Zn": {"a": 0.128, "b": 0.146, "c": 0.117}, "Te": {"a": 0.11, "b": 0.121, "c": 0.11}}}, "ground_state": {"method": "r²SCAN+rVV10", "program": "our DFT code", "energy_above_hull_meV_per_atom": 0, "magnetic_order_without_4f_moments": "none"}, "notes_on_the_results": {"notes": ["The zone's boundary is listed only where a wave doubles the cell. The softest mode there has 55% of its kinetic energy on Te and 33% on Er, and moves the atoms mostly along c.", "The spectrum has no gap wider than 6 cm⁻¹.", "The remaining notes are on the crystal's structure and ground state.", "The ground state's band edges weren't searched for again with spin–orbit coupling, so its gap with that may be too wide."]}, "run_times": {"this_property": ["Our DFT code, r²SCAN+rVV10 single point (12 atoms, 80 k-points): 41 s on 4 vCPUs (AMD EPYC).", "Our DFT code, r²SCAN+rVV10 single point, 55 runs: from 21 s (12 atoms, 80 k-points) to 65 s (24 atoms, 40 k-points) on 16 vCPUs, summing to 41 min.", "Our DFT code, r²SCAN DFPT permittivity and Born charges with their ground state (12 atoms, 48 k-points, 768-point k-mesh for the field's response in a reduced basis): 6.8 min on 16 vCPUs (AMD EPYC).", "phonopy, phonon spectrum and thermal properties from given force constants (12 atoms): 2 s on 4 vCPUs (AMD EPYC).", "phonopy, phonon density of states from given force constants (12 atoms): 2 s on 4 vCPUs (AMD EPYC).", "phonopy, phonon dispersion from given force constants (12 atoms): 2 s on 4 vCPUs (AMD EPYC).", "Together these used 13 vCPU-hours."]}}